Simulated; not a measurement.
{"formula": "LaGd3V4O16", "space_group": "C222", "property": "relaxed structure and formation energy", "method": {"name": "r²SCAN", "program": "dft", "known_error": "On oxides and halides in our tests, it missed measured formation enthalpies by 0.07 eV per atom and volumes by 1% on average. Its competing phases and elements may have used any of our builds. Put on one zero, their energies agreed within 0.13 meV per atom in nine of ten, but about one magnetic run in fifty ended in another state."}, "notes": ["A learned potential took the relaxation's first steps, and DFT finished it. No distortion of lower symmetry was looked for, except any that an order of spins or orbitals brings, so the crystal may be unstable against one.", "The hull is built from a list of measured and predicted phases of these elements, in the same method. Most of those were relaxed by a learned potential and then loosely by DFT, which in a few left the potential's cell as it was.", "In our tests the cohesive energies of 22 transition metals missed by 0.4 eV per atom on average, and a compound carries its elements' errors in proportion.", "A label such as Gd1 counts that element's sites, in the structure's order.", "Our list of phases has no other structure of this formula, so none was compared.", "In a wide-gap oxide of Ti, V, Nb, Ta, Mo or W, the gap in r²SCAN is typically 0 to 15% below the measured edge of absorption, by our tests.", "r²SCAN can choose the wrong magnetic order, or give one to a crystal that really has none."], "caution": "Some of these results are doubtful; see the notes after them.", "structure": {"cell": {"a": 6.395, "b": 10.269, "c": 10.31}, "sites": [["La", "2a", 0, 0, 0], ["Gd", "2c", 0.5, 0, 0.5], ["Gd", "4k", 0.25, 0.25, 0.2538], ["V", "2b", 0, 0.5, 0], ["V", "2d", 0, 0, 0.5], ["V", "4k", 0.25, 0.25, 0.7427], ["O", "8l", 0.0771, 0.1618, 0.8329], ["O", "8l", 0.0783, 0.3416, 0.654], ["O", "8l", 0.1658, 0.4076, 0.0919], ["O", "8l", 0.1705, 0.0907, 0.4095]], "relaxed_in": "r²SCAN", "before_relaxation": {"source": "a guess, made by putting other elements into another crystal's structure, and relaxing or resizing it with learned potentials", "space_group": "C222", "cell": {"a": 6.404, "b": 10.292, "c": 10.295}, "sites": [["La", "2a", 0, 0, 0], ["Gd", "2c", 0.5, 0, 0.5], ["Gd", "4k", 0.25, 0.25, 0.2538], ["V", "2b", 0, 0.5, 0], ["V", "2d", 0, 0, 0.5], ["V", "4k", 0.25, 0.25, 0.7421], ["O", "8l", 0.0761, 0.1612, 0.8324], ["O", "8l", 0.0774, 0.3415, 0.6528], ["O", "8l", 0.1672, 0.4075, 0.0922], ["O", "8l", 0.1716, 0.0907, 0.409]]}}, "values": {"formation_energy_eV_per_atom": -3.255, "energy_above_hull_meV_per_atom": 5, "cohesive_energy_eV_per_atom": 6.59, "band_gap_eV": 3.38, "density_g_per_cm3": 5.25, "volume_Å3_per_atom": 14.11, "magnetic_order": "ferrimagnetic", "kind_of_order_is_decided_in_this_method": false, "net_moment_μB_per_formula_unit": 7.0, "dimensions_of_bonding": 3, "is_polar": false, "nearest_neighbours_Å": {"V–O": 1.71, "Gd–O": 2.33, "La–O": 2.44}, "neighbours": {"La": "8 O (4 at 2.44 and 4 at 2.52 Å)", "Gd1 and Gd2": "8 O at 2.33 to 2.49 Å", "V1, V2 and V3": "4 O at 1.71 Å [VO₄ tetrahedron, angles 100 to 115°]", "O1 and O3": "1 V at 1.71 Å, 1 La at 2.44 to 2.52 Å and 1 Gd at 2.39 to 2.45 Å", "O2 and O4": "1 V at 1.71 Å and 2 Gd at 2.33 to 2.49 Å"}, "shortest_distances_of_other_pairs_Å": {"La–V": 3.2, "Gd–V": 3.2, "V–V": 3.93, "Gd–Gd": 3.95, "La–Gd": 4.0}, "lowest_mixture_of_other_formulas": [{"formula": "GdVO4", "space_group": "I4_1/amd", "share_of_atoms": 0.75, "formation_energy_eV_per_atom": -3.251, "structure_is_from": "the Materials Project"}, {"formula": "LaVO4", "space_group": "I4_1/amd", "share_of_atoms": 0.25, "formation_energy_eV_per_atom": -3.287, "structure_is_from": "the Materials Project"}], "energy_above_that_mixture_meV_per_atom": 5}, "notes_on_the_results": {"notes": ["The lowest orders that were compared lie within 1 meV per magnetic atom of each other, so in this method the crystal would order only below about 10 K, if at all, unless other pairs of spins couple more strongly.", "Through its 8 O, La shares edges with 4 Gd and 2 V, and corners with 4 V. Through its 8 O, Gd1 shares edges with 4 Gd and 2 V, and corners with 4 V. Through its 8 O, Gd2 shares edges with 2 La, 2 Gd and 2 V, and corners with 4 V. Through its 4 O, V1 shares edges with 2 La, and corners with 4 Gd. Through its 4 O, V2 shares edges with 2 Gd, and corners with 4 Gd. Through its 4 O, V3 shares edges with 2 Gd, and corners with 2 La and 2 Gd.", "The formation energy is relative to double hcp La, ferromagnetic hcp Gd, bcc V and O₂ molecules.", "The LaVO₄ in the mixture lies 10 meV per atom below a measured form, which is in space group P2_1/c (COD 2300278).", "The relaxed crystal is itself among the listed phases, one built by analogy with a form of Gd₃YV₄O₁₆.", "The magnetic order is undecided, since the lowest states are too close to rank with confidence.", "Whether the band gap is direct is left open, since the calculated cell is nearly 2 copies of a smaller one, whose bands it folds together."]}, "run_times": {"relaxation_and_ground_state": ["The learned potential PET-OMat, first guess at the structure, which DFT may not use (24 atoms): 8 s on 4 vCPUs (Intel Xeon).", "r²SCAN single point, 3 runs (24 atoms, 32 k-points, spin-polarised): from 24 s (light settings) to 45 s on 4 vCPUs (Intel Xeon), summing to 93 s.", "r²SCAN single point, 13 runs (spin-polarised): from 12 s (24 atoms, 32 k-points, light settings) to 80 s (48 atoms, 60 k-points) on 16 vCPUs, summing to 6.7 min.", "r²SCAN relaxation (24 atoms, 32 k-points, spin-polarised, 6 steps): 20 s on 16 vCPUs (Intel Xeon).", "r²SCAN single point with band energies, 2 runs (24 atoms, 120 k-points, spin-polarised): 30 s (bands at 9 k-points) and 76 s (bands at 54 k-points) on 16 vCPUs (Intel Xeon).", "Together these used 2.5 vCPU-hours."]}}